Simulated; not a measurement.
{"formula": "Ni3P", "space_group": "Cmcm", "property": "Bader charges", "method": {"name": "r²SCAN, with Bader's analysis of the density", "program": "our DFT code", "known_error": "In our tests on over 100 crystals, our DFT code's and VASP's mean charges of an element differed by 0.01 e in the median, and by about 0.3 e at most, in perchlorates, where our DFT code's match a calculation with all the electrons."}, "notes": ["Sites are numbered by element in the order of the structure's list, and are given only where an element's atoms differ by 0.05 e or more.", "A Bader charge is not an oxidation state: in a salt it's usually smaller, and in an alloy it also counts how the atoms share the space.", "Our own script averages the atoms' charges, and gives any maximum of the density on a bond between two like atoms of a non-metal or metalloid to those atoms.", "Electrons between the atoms, as in an electride, count as an atom's unless the density has a maximum there."], "caution": "The crystal's structure or ground state is in some doubt; see the notes after the results.", "structure": {"cell": {"a": 3.353, "b": 7.785, "c": 6.58}, "sites": [["Ni", "4c", 0, 0.0567, 0.25], ["Ni", "8f", 0, 0.3563, 0.0588], ["P", "4c", 0, 0.7593, 0.25]], "relaxed_in": "r²SCAN", "starting_structure": "a calculated one from the Alexandria database"}, "values": {"mean_charges_e": {"Ni": 0.13, "P": -0.39}, "charges_of_unlike_sites_e": {"Ni1": 0.2, "Ni2": 0.1}, "mean_basin_volumes_Å3": {"Ni": 10.3, "P": 11.9}}, "ground_state": {"method": "r²SCAN", "program": "our DFT code", "energy_above_hull_meV_per_atom": 7, "magnetic_order": "none"}, "notes_on_the_results": {"notes": ["The remaining notes are on the crystal's structure and ground state.", "The crystal lies 7 meV per atom above another structure of this formula, a measured one (COD 9011823) in space group I-4."]}, "run_times": {"this_property": ["Our DFT code, r²SCAN single point with Bader charges (8 atoms, 1,024 k-points): 44 s on 4 vCPUs (AMD EPYC)."]}}